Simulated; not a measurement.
{"formula": "BaMn2Sn2", "space_group": "I4/mmm", "property": "Bader charges", "method": {"name": "r²SCAN, with Bader's analysis of the density", "program": "our DFT code", "known_error": "In our tests on over 100 crystals, our DFT code's and VASP's mean charges of an element differed by 0.01 e in the median, and by about 0.3 e at most, in perchlorates, where our DFT code's match a calculation with all the electrons."}, "notes": ["A Bader charge is not an oxidation state: in a salt it's usually smaller, and in an alloy it also counts how the atoms share the space.", "Our own script averages the atoms' charges, and gives any maximum of the density on a bond between two like atoms of a non-metal or metalloid to those atoms.", "Electrons between the atoms, as in an electride, count as an atom's unless the density has a maximum there.", "The values leave out spin–orbit coupling.", "The remaining notes are on the crystal's structure and ground state.", "r²SCAN can give a metal moments that are too large, or that the real one lacks, and can choose the wrong order.", "r²SCAN's large moments on Mn made several metals' volumes over 5% too large in our tests."], "structure": {"cell": {"a": 4.752, "c": 11.771}, "sites": [["Ba", "2a", 0, 0, 0], ["Mn", "4d", 0, 0.5, 0.25], ["Sn", "4e", 0, 0, 0.3735]], "relaxed_in": "r²SCAN", "starting_structure": "a calculated one from the Materials Project"}, "values": {"mean_charges_e": {"Ba": 1.26, "Mn": 0.42, "Sn": -1.05}, "mean_basin_volumes_Å3": {"Ba": 27.9, "Mn": 18.4, "Sn": 34.1}}, "ground_state": {"method": "r²SCAN", "program": "our DFT code", "energy_above_hull_meV_per_atom": 0, "magnetic_order": "antiferromagnetic"}, "run_times": {"this_property": ["Our DFT code, r²SCAN single point with Bader charges (5 atoms, 864 k-points, spin-polarised): 45 s on 4 vCPUs (AMD EPYC)."]}}